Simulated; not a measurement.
{"material": "amorphous SiO₂/largely crystalline HfO₂ with an oxide layer of 75% Gd and 25% Ba", "family": "dipole layers between amorphous silica and largely crystalline hafnia", "design": {"dopant": "Ba", "codopant": "Gd", "share": 75}, "added_cations_1e14_per_cm2": {"Ba": 1.81, "Gd": 5.44}, "method": "Learned potentials made this structure. NEP89 quenched the two films, and PET-MAD relaxed them, and then, with every mass set to 25 u, melted the middle of the stack at 5000 K, held it at 3200 K for 4.5 ps, cooled it to 1400 K in 9 ps and then to 100 K, and relaxed it. r²SCAN in VASP at 420 eV (PAW, Γ point, dipole correction) then relaxed it for up to 12 steps, towards 0.12 eV/Å. Atoms tagged 0 stayed where the potentials put them, and those tagged 2 moved as one body. A threshold shift is the vacuum step of a blank, which is the same stack with a layer of HfO₂, less this stack's. The learned potential is poor for open 4f shells, so it melted Y in place of Gd, and only the DFT relaxation tells the two apart. There Gd is trivalent, with its 4f electrons held in the core, so their levels are left out of the gap. Our DFT code has no PAW file of Eu, Gd or Yb with 4f in the core, so VASP calculated these cells. The undoped ones are our DFT code's.", "check_against_measurements": "This method missed its check: for six elements, differences between mean shifts were 0.32 V off, where 0.25 was allowed and predicting no change gives 0.44. That supports a large change's direction, and not its size. The other quantities are unchecked. No measured shift was compared for Ba. Measured with Gd alone, in other stacks: about −0.35 V from a cap of unknown dose, though +0.11 V without the gate's silicon overlayer (Caraveo-Frescas et al., Applied Physics Letters, 2012).", "limits": "There is no silicon channel, gate metal or fixed charge, and the layer was put at the interface by hand. The potentials have no explicit long-range electrostatics. PET-MAD's energies favour large dipoles more than r²SCAN's do, so it probably exaggerates differences between layers. The slab's free faces can set its gap. The melt's height is fixed by an assumed volume for each oxide, which the added thickness mostly repeats.", "note": "This is one small glass. Its step scatters from glass to glass by 0.6 to 1.2 V, depending on the layer, so only the mean of many is a prediction. A state's shares are of its weight inside VASP's PAW spheres, and another division would give other shares.", "zero_of_the_shifts": "The blank only adds HfO₂ to HfO₂, which should shift nothing, yet its vacuum step lies 0.26 ± 0.05 V from that of the stack with no layer, for an unknown cause. So the zero of these shifts is unsure by about that much, and those from the blank were mostly more negative than the measured ones.", "threshold_shift_of_all_cells_V": {"mean": -0.857, "standard_error": 0.074, "cells": 128, "mean_from_the_stack_with_no_layer": -0.592}, "r2SCAN": {"vacuum_step_hafnia_less_silica_eV": -0.561, "slab_gap_eV": 3.769, "highest_filled_state_shares": {"O": 0.88, "Si": 0.0, "Hf": 0.12, "Gd": 0.0, "Ba": 0.0}, "lowest_empty_state_shares": {"O": 0.29, "Si": 0.05, "Hf": 0.32, "Gd": 0.31, "Ba": 0.02}, "threshold_shift_V": -1.084, "largest_force_left_eV_per_angstrom": 0.204, "dopants": {"Ba": {"effective_coordination_number": 5.67, "oxygen_bond_angstrom": 2.759, "share_of_its_oxygens_on_Si": 0.55, "share_of_its_oxygens_on_Hf": 0.45}, "Gd": {"effective_coordination_number": 5.01, "oxygen_bond_angstrom": 2.27, "share_of_its_oxygens_on_Si": 0.52, "share_of_its_oxygens_on_Hf": 0.56}}, "Si_O_Si_bridges": 41, "oxygens_on_one_Si": 14, "O_O_bonds": 0}, "structure_from_the_learned_potentials": {"cell_angstrom": [10.5, 10.5, 30.0], "elements": "O O O O O O Si Si Si O O O Si O Si Si Si Si O O O O O Si O O O Si O O Si O O O Si O O O Si O O Si O O O O O Si Si O Si O O O O O Si O O Si O Si O Si Si Si O O Si O O O O Hf Hf O Hf Hf O O Hf O O O Hf O O O O O O O Hf O Hf O O O O O Hf Hf O O O Hf Hf Hf O Hf O Hf O O O Hf O Hf O O O O O Hf O O O O O Hf O O Hf O Hf O O O Hf O O Hf Hf O Gd Ba Gd Gd O O Gd Gd O Ba O O Gd O O O O O O", "tags": "1100110000001101000110000111010110110110110000010000101110000101010101111222211212222121212221212122212221121111211212122121111222121111111122121111111111111111111", "positions_angstrom": [[6.964, 6.273, 12.158], [3.833, 5.788, 11.227], [2.245, 6.961, 6.24], [9.739, 0.756, 5.453], [0.457, 3.716, 10.671], [7.954, 10.2, 9.433], [4.377, 3.445, 7.021], [8.325, 4.834, 6.802], [2.793, 5.748, 7.168], [3.972, 4.904, 6.389], [1.731, 2.239, 9.092], [9.006, 8.667, 5.781], [4.953, 4.001, 15.867], [3.985, 8.21, 10.433], [6.05, 4.673, 9.03], [4.605, 9.238, 11.527], [5.438, 9.182, 6.858], [8.047, 7.608, 6.578], [8.058, 1.578, 7.224], [0.517, 3.628, 13.228], [1.185, 10.039, 13.3], [2.16, 9.079, 7.991], [0.265, 2.458, 7.03], [9.608, 6.411, 8.813], [4.755, 3.789, 8.582], [6.967, 4.227, 10.32], [2.96, 1.27, 14.183], [0.874, 2.176, 10.467], [3.973, 8.956, 6.182], [8.84, 4.376, 12.122], [6.451, 1.424, 7.102], [4.119, 5.084, 14.979], [0.53, 6.023, 11.924], [10.213, 9.863, 7.66], [7.857, 5.336, 11.209], [9.951, 1.363, 10.301], [1.187, 9.284, 5.583], [5.641, 6.202, 9.423], [3.604, 1.149, 15.708], [9.506, 5.06, 7.914], [8.953, 6.129, 10.273], [0.075, 3.907, 14.762], [5.422, 9.258, 8.501], [1.712, 4.614, 7.64], [3.032, 2.526, 6.908], [6.487, 8.022, 6.451], [5.645, 2.652, 6.39], [4.142, 6.648, 9.902], [9.346, 2.083, 6.364], [3.34, 6.514, 8.481], [2.411, 8.58, 6.455], [6.914, 4.845, 7.649], [5.772, 10.222, 10.888], [8.411, 7.38, 8.187], [0.134, 9.392, 10.099], [9.579, 7.937, 13.904], [0.001, 4.543, 11.976], [0.404, 7.352, 8.584], [8.251, 6.157, 5.865], [1.647, 2.975, 7.662], [6.047, 0.08, 6.298], [2.322, 0.56, 12.838], [5.942, 1.275, 8.635], [9.294, 10.367, 10.405], [10.173, 9.781, 6.039], [6.318, 10.34, 9.36], [8.738, 3.546, 5.88], [5.295, 8.416, 12.727], [0.667, 8.96, 8.604], [2.378, 0.893, 16.802], [1.762, 1.593, 11.694], [3.479, 10.228, 12.068], [10.491, 5.549, 14.878], [2.018, 4.429, 23.014], [9.015, 4.423, 23.02], [0.266, 0.288, 22.723], [0.271, 7.013, 24.116], [5.968, 5.287, 19.181], [7.638, 6.396, 19.615], [7.269, 5.538, 22.736], [8.943, 7.077, 15.663], [7.269, 0.289, 22.729], [5.52, 5.869, 24.547], [0.25, 3.009, 22.532], [3.767, 1.76, 24.115], [9.153, 4.232, 20.828], [2.016, 0.62, 24.532], [3.179, 8.894, 18.446], [5.515, 3.057, 24.5], [10.44, 0.707, 18.076], [2.026, 8.313, 24.479], [3.785, 8.262, 22.527], [0.262, 1.761, 24.114], [0.132, 3.763, 18.561], [3.776, 7.015, 24.115], [7.204, 9.213, 18.582], [9.022, 8.31, 24.492], [2.22, 7.116, 20.215], [2.022, 5.873, 24.538], [2.01, 3.059, 24.482], [5.522, 9.674, 23.011], [9.229, 5.199, 18.905], [9.018, 0.615, 24.54], [3.771, 0.289, 22.721], [5.526, 8.311, 24.49], [7.043, 8.267, 20.261], [3.748, 8.421, 20.377], [5.521, 4.424, 23.023], [8.951, 8.722, 16.627], [7.504, 2.747, 20.503], [1.981, 1.88, 19.477], [2.068, 5.827, 15.39], [5.513, 0.614, 24.538], [1.419, 3.728, 15.67], [0.05, 6.624, 19.136], [7.265, 1.761, 24.122], [6.882, 1.212, 19.571], [9.017, 9.674, 23.013], [7.544, 3.856, 18.773], [9.024, 5.867, 24.544], [3.775, 3.01, 22.534], [2.579, 5.505, 17.41], [3.773, 5.537, 22.73], [1.857, 7.293, 18.119], [7.549, 10.334, 14.347], [5.789, 4.173, 20.74], [7.933, 1.02, 17.055], [9.009, 3.058, 24.498], [7.263, 3.008, 22.537], [2.019, 9.678, 23.007], [9.252, 1.638, 20.347], [0.268, 5.535, 22.73], [0.378, 8.154, 20.475], [1.947, 9.63, 20.792], [1.748, 0.099, 18.608], [8.986, 9.143, 20.646], [6.264, 3.437, 15.103], [7.102, 7.523, 15.055], [0.487, 2.946, 20.454], [8.678, 5.413, 16.957], [0.265, 8.26, 22.53], [7.274, 7.014, 24.122], [8.557, 0.3, 18.867], [7.275, 8.259, 22.532], [6.791, 9.659, 16.257], [10.202, 0.102, 15.476], [0.93, 7.872, 12.84], [7.785, 3.191, 16.657], [3.956, 2.723, 16.223], [2.658, 6.925, 13.817], [2.112, 3.313, 17.702], [7.602, 8.545, 13.081], [8.752, 10.076, 11.873], [7.53, 1.876, 12.978], [5.484, 9.409, 20.902], [1.791, 4.254, 20.946], [4.722, 6.309, 13.087], [5.177, 7.07, 19.745], [4.843, 0.184, 15.856], [9.35, 2.939, 15.129], [1.287, 7.472, 16.215], [0.619, 8.912, 18.656], [5.401, 4.57, 17.34]]}, "structure_after_r2SCAN": {"cell_angstrom": [10.5, 10.5, 30.0], "elements": "O O O O O O Si Si Si O O O Si O Si Si Si Si O O O O O Si O O O Si O O Si O O O Si O O O Si O O Si O O O O O Si Si O Si O O O O O Si O O Si O Si O Si Si Si O O Si O O O O Hf Hf O Hf Hf O O Hf O O O Hf O O O O O O O Hf O Hf O O O O O Hf Hf O O O Hf Hf Hf O Hf O Hf O O O Hf O Hf O O O O O Hf O O O O O Hf O O Hf O Hf O O O Hf O O Hf Hf O Gd Ba Gd Gd O O Gd Gd O Ba O O Gd O O O O O O", "tags": "1100110000001101000110000111010110110110110000010000101110000101010101111222211212222121212221212122212221121111211212122121111222121111111122121111111111111111111", "positions_angstrom": [[6.918, 6.272, 12.114], [3.814, 5.781, 11.218], [2.245, 6.961, 6.24], [9.739, 0.756, 5.453], [0.384, 3.724, 10.619], [7.936, 10.187, 9.43], [4.377, 3.445, 7.021], [8.325, 4.834, 6.802], [2.793, 5.748, 7.168], [3.972, 4.904, 6.389], [1.731, 2.239, 9.092], [9.006, 8.667, 5.781], [4.805, 3.963, 15.803], [3.966, 8.209, 10.403], [6.05, 4.673, 9.03], [4.535, 9.245, 11.515], [5.438, 9.182, 6.858], [8.047, 7.608, 6.578], [8.058, 1.578, 7.224], [0.493, 3.595, 13.184], [1.107, 10.095, 13.301], [2.16, 9.079, 7.991], [0.265, 2.458, 7.03], [9.608, 6.411, 8.813], [4.755, 3.789, 8.582], [6.962, 4.21, 10.308], [2.917, 1.313, 14.118], [0.831, 2.192, 10.434], [3.973, 8.956, 6.182], [8.812, 4.383, 12.119], [6.451, 1.424, 7.102], [3.936, 5.025, 14.94], [0.502, 6.011, 11.891], [10.213, 9.863, 7.66], [7.834, 5.333, 11.199], [9.927, 1.367, 10.215], [1.187, 9.284, 5.583], [5.637, 6.202, 9.416], [3.472, 1.125, 15.669], [9.506, 5.06, 7.914], [8.925, 6.135, 10.262], [-0.028, 3.858, 14.704], [5.422, 9.258, 8.501], [1.712, 4.614, 7.64], [3.032, 2.526, 6.908], [6.487, 8.022, 6.451], [5.645, 2.652, 6.39], [4.136, 6.642, 9.902], [9.346, 2.083, 6.364], [3.34, 6.514, 8.481], [2.411, 8.58, 6.455], [6.914, 4.845, 7.649], [5.746, 10.202, 10.892], [8.411, 7.38, 8.187], [0.125, 9.392, 10.094], [9.506, 7.927, 13.853], [-0.027, 4.534, 11.95], [0.404, 7.352, 8.584], [8.251, 6.157, 5.865], [1.647, 2.975, 7.662], [6.047, 0.08, 6.298], [2.249, 0.588, 12.805], [5.942, 1.275, 8.635], [9.285, 10.379, 10.389], [10.173, 9.781, 6.039], [6.305, 10.338, 9.368], [8.738, 3.546, 5.88], [5.188, 8.431, 12.737], [0.667, 8.96, 8.604], [2.231, 0.857, 16.737], [1.7, 1.62, 11.666], [3.373, 10.229, 11.994], [10.355, 5.497, 14.789], [1.832, 4.428, 22.888], [8.829, 4.422, 22.894], [0.08, 0.286, 22.597], [0.085, 7.011, 23.99], [5.824, 5.303, 19.081], [7.482, 6.41, 19.505], [7.083, 5.537, 22.61], [8.848, 7.029, 15.583], [7.083, 0.288, 22.604], [5.334, 5.867, 24.421], [0.064, 3.008, 22.406], [3.581, 1.758, 23.99], [8.962, 4.233, 20.726], [1.83, 0.618, 24.407], [3.014, 8.864, 18.359], [5.329, 3.056, 24.374], [10.275, 0.695, 18.048], [1.84, 8.311, 24.353], [3.599, 8.26, 22.401], [0.076, 1.759, 23.989], [-0.046, 3.75, 18.475], [3.59, 7.013, 23.989], [7.057, 9.211, 18.519], [8.836, 8.308, 24.367], [2.032, 7.123, 20.121], [1.836, 5.871, 24.413], [1.823, 3.058, 24.356], [5.335, 9.673, 22.885], [9.071, 5.195, 18.817], [8.832, 0.613, 24.414], [3.584, 0.288, 22.595], [5.34, 8.309, 24.364], [6.875, 8.253, 20.178], [3.589, 8.393, 20.274], [5.335, 4.422, 22.897], [8.818, 8.648, 16.564], [7.314, 2.759, 20.392], [1.781, 1.842, 19.43], [1.916, 5.805, 15.334], [5.326, 0.613, 24.412], [1.278, 3.704, 15.667], [-0.126, 6.628, 19.048], [7.079, 1.759, 23.996], [6.695, 1.253, 19.413], [8.831, 9.672, 22.887], [7.387, 3.885, 18.687], [8.838, 5.866, 24.418], [3.589, 3.009, 22.408], [2.45, 5.535, 17.335], [3.587, 5.535, 22.605], [1.675, 7.284, 18.039], [7.434, 10.322, 14.29], [5.62, 4.194, 20.629], [7.816, 0.964, 16.96], [8.822, 3.056, 24.372], [7.077, 3.006, 22.411], [1.833, 9.677, 22.881], [9.04, 1.643, 20.275], [0.081, 5.534, 22.604], [0.196, 8.161, 20.361], [1.769, 9.622, 20.685], [1.582, 0.075, 18.547], [8.81, 9.163, 20.557], [6.113, 3.436, 15.002], [7.003, 7.455, 14.958], [0.283, 2.922, 20.358], [8.56, 5.388, 16.87], [0.079, 8.259, 22.404], [7.087, 7.013, 23.996], [8.381, 0.298, 18.808], [7.089, 8.257, 22.406], [6.635, 9.577, 16.196], [10.057, 0.049, 15.453], [0.872, 7.918, 12.778], [7.644, 3.146, 16.588], [3.845, 2.679, 16.204], [2.567, 6.929, 13.813], [2.024, 3.33, 17.726], [7.536, 8.557, 12.994], [8.767, 10.116, 11.864], [7.455, 1.897, 12.961], [5.307, 9.391, 20.794], [1.606, 4.231, 20.804], [4.678, 6.289, 13.127], [5.016, 7.058, 19.656], [4.692, 0.134, 15.792], [9.221, 2.897, 15.014], [1.066, 7.413, 16.143], [0.464, 8.906, 18.552], [5.262, 4.56, 17.257]]}, "run_times": ["melt and quench of 2 cells with the learned potential PET-MAD, 64 runs (163 atoms): 2,073 to 5,103 s each on 4 vCPUs (AMD EPYC, Intel Xeon).", "r²SCAN relaxation in VASP, 128 runs (163 atoms): 1,079 to 4,768 s each on 16 vCPUs (AMD EPYC, Intel Xeon).", "HSE06 single point in VASP, 4 runs (163 atoms): 1,829 to 2,457 s each on 16 vCPUs (AMD EPYC, Intel Xeon)."]}